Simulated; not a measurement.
{"formula": "BaC6", "space_group": "P6_3/mmc", "property": "relaxed structure and formation energy", "method": {"name": "r²SCAN", "program": "dft", "known_error": "On alloys and other crystals with few anions or none in our tests, it missed measured formation enthalpies by 0.05 eV per atom and volumes by 1.5% on average. Its competing phases and elements may have used any of our builds. Put on one zero, their energies agreed within 0.13 meV per atom in nine of ten, but about one magnetic run in fifty ended in another state."}, "notes": ["A learned potential took the relaxation's first steps, and DFT finished it. No distortion of lower symmetry was looked for, except any that an order of spins or orbitals brings, so the crystal may be unstable against one.", "The hull is built from a list of measured and predicted phases of these elements, in the same method. Most of those were relaxed by a learned potential and then loosely by DFT, which in a few left the potential's cell as it was.", "The states at the Fermi level are averaged over about 0.1 eV.", "The formation energy is relative to bcc Ba and graphite.", "Our list of phases has no other structure of this formula, so none was compared.", "The relaxed crystal is itself among the listed phases, one from the Materials Project."], "values": {"formation_energy_eV_per_atom": -0.142, "energy_above_hull_meV_per_atom": 0, "cohesive_energy_eV_per_atom": 6.96, "band_gap_eV": 0.0, "states_at_fermi_level_per_eV_per_atom": 0.21, "unenhanced_sommerfeld_coefficient_mJ_per_K2_per_mol_of_atoms": 0.5, "density_g_per_cm3": 4.07, "volume_Å3_per_atom": 12.22, "magnetic_order": "none", "dimensions_of_bonding": 3, "is_polar": false, "nearest_neighbours_Å": {"C–C": 1.44, "Ba–C": 3.02}, "neighbours": {"Ba": "12 C at 3.02 Å", "C": "3 C at 1.44 Å and 2 Ba at 3.02 Å"}, "lowest_mixture_of_other_formulas": [{"formula": "BaC8", "space_group": "Fddd", "share_of_atoms": 0.89, "formation_energy_eV_per_atom": -0.112, "structure_is_from": "OQMD"}, {"formula": "Ba2C3", "space_group": "C2/m", "share_of_atoms": 0.11, "formation_energy_eV_per_atom": -0.136, "structure_is_from": "our own calculations"}], "energy_above_that_mixture_meV_per_atom": -27}, "measured": ["Measured: band gap 0 eV (a metal, no gap)."], "structure": {"cell": {"a": 4.316, "c": 10.603}, "sites": [["Ba", "2c", "1/3", "2/3", 0.25], ["C", "12i", 0.3335, 0, 0]], "relaxed_in": "r²SCAN", "before_relaxation": {"source": "a calculated one from the Materials Project", "space_group": "P6_3/mmc", "cell": {"a": 4.316, "c": 10.684}, "sites": [["Ba", "2c", "1/3", "2/3", 0.25], ["C", "12i", 0.3335, 0, 0]]}}, "notes_on_the_results": {"notes": ["Through its 12 C, Ba shares edges with 6 Ba.", "No moments survive from a start with parallel spins."]}, "run_times": {"relaxation_and_ground_state": ["The learned potential PET-MAD, first guess at the structure, which DFT may not use (14 atoms): 11 s on 4 vCPUs (Intel Xeon).", "r²SCAN single point, 4 runs (14 atoms): from 10 s (720 k-points) to 26 s (256 k-points, spin-polarised, light settings) on 4 vCPUs (Intel Xeon), summing to 60 s.", "r²SCAN relaxation, 2 runs (14 atoms): 22 s (324 k-points, 5 steps) and 35 s (720 k-points, 4 steps) on 4 vCPUs.", "r²SCAN single point with band energies (14 atoms, 324 k-points, bands at 128 k-points): 39 s on 4 vCPUs (Intel Xeon Platinum 8175M).", "Together these used 11 vCPU-minutes."]}}